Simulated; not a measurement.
{"formula": "ThRu3B2", "space_group": "P6/mmm", "property": "electron–phonon coupling and superconductivity", "method": {"name": "An attempt at harmonic phonons and their coupling to the electrons by linear response in PBEsol, with spin–orbit coupling", "program": "dft", "known_error": "In our tests on 11 heavy superconductors it gave 0.4 to 3.4 times the measured transition temperatures, and typically 0.8 times."}, "notes": ["The second relaxation has no spin–orbit coupling.", "It's in PBEsol since we don't run r²SCAN's linear response with spin–orbit coupling."], "values": {"electron_phonon_coupling_lambda": null, "superconducting_temperature_K": null}, "structure": {"cell": {"a": 5.515, "c": 3.075}, "sites": [["Th", "1a", 0, 0, 0], ["Ru", "3g", 0.5, 0, 0.5], ["B", "2c", "1/3", "2/3", 0]], "relaxed_in": "r²SCAN", "starting_structure": "a measured one from the Crystallography Open Database"}, "measured": ["The measured superconducting critical temperature is 1.79 K (quoted by Buzea and Yamashita, arXiv:cond-mat/0108265, 2001)."], "ground_state": {"method": "r²SCAN", "program": "dft", "energy_above_hull_meV_per_atom": 18, "magnetic_order": "none"}, "notes_on_the_results": {"notes": ["No value is given. In PBEsol it has an imaginary harmonic phonon, of 2.8i meV at q = (0.33, 0.33, 0.5) in the reciprocal axes of the cell that is given. The crystal may distort, or be held by its atoms' own motion, or the functional may be wrong. A mode this small can also come from too few k-points. Over the two modes of that frequency, Th has 92% of the atoms' mean square displacement. That displacement is 93% in the plane of a and b. Of the mean square motion between Th and its nearest neighbours (Ru, B and Th), 26% is along the bonds and the rest across them. For the linear response, the crystal was first relaxed again in PBEsol, where its volume is 1.9% smaller."]}, "run_times": {"this_property": ["PBEsol single point, 2 runs (6 atoms): 3 s (128 k-points) and 9 s (1,296 k-points) on 4 vCPUs.", "PBEsol relaxation (6 atoms, 588 k-points, 6 steps): 16 s on 4 vCPUs (Intel Xeon).", "PBEsol+SOC DFPT electron–phonon coupling with its ground state, Boltzmann resistivity and Eliashberg equations, stopped early after an imaginary phonon (6 atoms, 972 k-points, 36-point q-mesh): 6.5 min on 60 vCPUs (Intel Xeon).", "Together these used 6.5 vCPU-hours."]}}